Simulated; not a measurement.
{"fragment": "CCCH(O)O", "formula": "C3HO2", "face": "Mo(321)", "about": "Part of a network of reactions for the thermal atomic layer deposition of Mo on itself. The slab was cut from the crystal at rev-vdW-DF2's lattice (a = 3.149 Å), and is 8.2 Å thick, with its lowest 45% of atoms held. It has narrow (110) terraces, between close-packed steps. In rev-vdW-DF2's tests of this slab with Cl, CO and an adatom, a finer k-mesh than the energies' moved an energy of adsorption by up to 0.02 eV (0.9%), a wider cell (where the site was the same) by 0.010 eV (0.5%), and more held layers by 0.007 eV (0.4%), where the percentages are of those energies' mean size.", "method": "Plane-wave PAW DFT. rev-vdW-DF2 made the structures and vibrations, from starts that learned potentials proposed, and r²SCAN+rVV10, optB88-vdW and RPBE are single points on those structures. optB88-vdW is close kin to rev-vdW-DF2, so their agreement shows little, and RPBE has no dispersion, so it binds large fragments too weakly. A star marks what is adsorbed. Each fragment is alone in its cell on a clean face, where a film that grows is crowded and rough. Energies are electronic, with no zero-point energy unless they say so. The slab is Mo66, with its lowest 30 atoms held, in a cell of 1.11 nm² by 25 Å, with a dipole correction. Its k-mesh is 2×2 shifted for structures and 3×3 for energies, which are extrapolated from a Gaussian smearing of 0.2 eV. Each energy had a search for lower electronic states. rev-vdW-DF2's also tested for a magnet, and the other methods have spin only where it found one. Free molecules and solids were relaxed in rev-vdW-DF2 too, in cells and meshes of their own, and each method has one cutoff for them and the slab. Atoms count as bonded within 1.22 times the sum of their covalent radii plus 0.1 Å, and hollows of different stacking aren't told apart. Wavenumbers are with the slab held still, so by the reduced mass the stretch of a bond to one of its atoms is too low, by up to about half where that atom is much the lighter.", "search": "The learned potential PET-MAD relaxed 112 starts, which were made by docking it at random sites. It then tried 96 changes to the lowest. Another learned potential relaxed 144 more starts. DFT relaxed 5 of the proposed structures.", "known_errors": ["Against 9 binding energies of H, O and small molecules on Ru, Rh and Ir, derived from measurements, the mean absolute error was 0.33 eV (29% of the mean size) in rev-vdW-DF2, 0.49 (43%) in r²SCAN+rVV10, 0.33 (29%) in optB88-vdW and 0.29 (25%) in RPBE. In rev-vdW-DF2, all of them were too strong. RPBE's error is mostly that of NH₃ and two alkanes, which it binds too weakly or not at all. In rev-vdW-DF2, 7 differences between them of over 0.2 eV (0.61 on average) were 25% off, and 100% had the right sign. So rev-vdW-DF2 missed our pass mark (0.2 eV and 25%, with differences under 50% off and 85% right in sign). Trends between faces are barely tested. No measured case had a halogen, a precursor or a large ligand, or was on Mo or a compound.", "A random 75 early fragments were searched again, about three times as hard and from another seed. In rev-vdW-DF2 that found a state over 0.1 eV lower (3% of a mean formation energy) in 6 of them, by at most 0.8 eV. The larger ones among them had had about 50 to 65 starts on PET-MAD, where later ones have 112."], "first_starts_that_became_something_else_on_PET-MAD": {"CCCHO* + O*": 31, "CCC(O)O* + H*": 5, "CCCO* + H* + O*": 5, "CCC(O)OH*": 3, "others": 1}, "formation_energy_eV": {"reaction": "3 CH4(g) + 2 H2O(g) → CCCH(O)O* + 7.5 H2(g)", "rev-vdW-DF2": 1.61, "r²SCAN+rVV10": 1.82, "optB88-vdW": 1.59, "RPBE": 3.57, "range": "1.98 eV, 92% of their mean size (0.23 eV without RPBE)", "signs": "agree"}, "in_rev-vdW-DF2": {"bonded": "C to 3 Mo; C to 2 Mo; C to 1 Mo; O to 2 Mo; O to 3 Mo", "bonds_to_the_slab_Å": {"C1–Mo(s)": [2.04, 2.21, 2.35], "C2–Mo(s)": [2.19, 2.29], "C3–Mo(s)": [2.66], "O5–Mo(s)": [2.16, 2.16], "O6–Mo(s)": [2.16, 2.23, 2.24]}, "own_bonds_Å": {"C1–C2": 1.4, "C2–C3": 1.55, "C3–H4": 1.1, "C3–O5": 1.41, "C3–O6": 1.48}, "bader_charge_e": -2.54, "bader_charges_e": {"C1": -0.81, "C2": -0.5, "C3": 0.89, "H4": 0.07, "O5": -1.1, "O6": -1.09}, "work_function_eV": {"clean": 4.45, "with_it": 4.42}, "d_band_centre_of_the_bonded_atoms_when_clean_eV": -0.2, "largest_move_of_a_slab_atom_Å": 0.12, "wavenumbers_cm-1": "162 241 294 309 342 368 396 480 527 601 642 690 854 948 1186 1243 1255 2932", "poses_and_their_eV_above_it_on_the_structures_mesh": [["C to 3 Mo; C to 2 Mo; C to 1 Mo; O to 2 Mo; O to 3 Mo", 0.0], ["C to 3 Mo; C to 2 Mo; C to 1 Mo; O to 3 Mo; O to 2 Mo", 0.0], ["C to 3 Mo; C to 2 Mo; O to 3 Mo; O to 2 Mo", 0.09], ["C to 4 Mo; C to 3 Mo; O to 2 Mo (×2)", 0.15], ["C to 3 Mo (×2); C to 1 Mo; O to 2 Mo (×2)", 0.24]], "structure_Å": "C1 0.00 0.00 0.30; C2 -1.31 -0.23 0.72; C3 -2.15 0.92 1.34; H4 -1.80 1.28 2.33; O5 -3.49 0.49 1.42; O6 -2.04 2.06 0.41; Mo(s) -1.14 -0.36 -1.55; Mo(s) 1.79 0.25 -0.65; Mo(s) -0.15 2.15 -0.64; Mo(s) -3.18 -1.17 0.08; Mo(s) -5.15 0.78 0.08; Mo(s) -3.11 1.56 -1.48; Mo(s) -2.17 4.04 -0.64"}, "run_times": ["a search for a fragment's poses with the learned potential PET-MAD (72 atoms): 535 s on 16 vCPUs (AMD EPYC).", "relaxations with a learned potential, and not DFT (72 atoms): 24 s on one shared H100.", "rev-vdW-DF2 relaxation of a slab, 6 runs (66 to 72 atoms): 29 to 318 s each on 16 vCPUs (AMD EPYC, Intel Xeon).", "rev-vdW-DF2 single point on a slab, with a search for lower electronic states, 4 runs (66 to 72 atoms): 16 to 629 s each on 16 vCPUs (AMD EPYC).", "r²SCAN+rVV10 single point on a slab, with a search for lower electronic states, 2 runs (66 to 72 atoms): 117 to 136 s each on 16 vCPUs (AMD EPYC).", "optB88-vdW single point on a slab, with a search for lower electronic states, 2 runs (66 to 72 atoms): 36 to 348 s each on 16 vCPUs (AMD EPYC, Intel Xeon).", "RPBE single point on a slab, with a search for lower electronic states, 2 runs (66 to 72 atoms): 34 to 41 s each on 16 vCPUs (AMD EPYC).", "rev-vdW-DF2 force constants of an adsorbate by finite differences in the DFT code (72 atoms): 2,245 s on 16 vCPUs (Intel Xeon)."]}